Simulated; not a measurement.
{"series": "Scattering at one chosen face of each conductor, with one adsorbed F in the cell", "what_changes": "the conductor, and with it the face", "about": "These values are gathered from the members' own records, and the series may have further members that aren't given here. A pair of members is compared in the methods that have both. The methods disagree on it if two put it in opposite orders, each by more than any stated margin, and it's otherwise too close to tell if one is within that margin. Signs are counted likewise. A percentage is null where the mean size is within the margin. Agreement between methods doesn't show that they're right.", "quantities": [{"quantity": "the defect's cross-section, in Å²", "methods_and_checks": ["Plane-wave PAW DFT in the DFT code gave the probabilities with which the face reflects each Bloch state at the Fermi level of a half-infinite crystal into each other one. Boltzmann's equation then gave what that costs a current along the face, with the crystal's own band velocities and one mean free path for all states. Nothing is fitted. Structures were relaxed in r²SCAN (with rVV10 under a sheet), in cells about 1 nm wide, but for steps and ordered layers. A learned potential first relaxed any defects and roughness, and annealed or melted any cover that was laid at random, which may have ordered. All methods share those structures. Faces and their endings were chosen by their geometry, and not by their energies. drift_lost is 0 for a face that keeps every electron's velocity along it, and 1 for a diffuse one, and it passes 1 where electrons are turned back. One minus it is the specularity that gives a thick film the same resistivity under Fuchs' boundary condition on this crystal's own Fermi surface. That isn't the one that the free-electron formula would fit, nor the share that keeps its wavevector. The added resistivity times the thickness is for one such face on a film that is much thicker than the mean free path, and doesn't depend on that path. Both are means over the current's directions in the face, unless one is named. A point defect's cross-section is the rise in drift_lost over the flat bare face's, times the area for each defect. The atoms are frozen. Left out are roughness on scales beyond the cell, any conduction by surface states or by a covering layer itself, collisions while an electron lingers at the face, and a thin film's own quantised bands. This method missed its lab check. The main method differed from 14 measured rises in resistivity of thin single-crystal films, of 6 elemental metals, by a factor of 1.8 on average (all too low), with a guessed roughness or cover and the other face diffuse. In the one magnet it was over fourfold too low. It differed from 12 measured effects of covering or roughening a face by a factor of 2.0 on average, and on differences between one metal's covers did hardly better than predicting none. Nearly all of those measurements are from one laboratory. No compound has a firm check. Earlier calculations of scattering at faces missed too. For adsorbates in eight small cells, a cutoff of 570 eV, a thicker slab and a denser self-consistent mesh each moved drift_lost by at most 1.5%, four times the summed k-points by at most 3% (but one bare face's by 7%), and a deeper and finer relaxation by at most 6%. Cells 1.5 times as wide moved it by at most 3% for four rough faces and by +13% for an oxidised one, and raised four lone adsorbates' cross-sections by 0 to 23%. A smearing of 0.2 eV can itself change a face's reflections. Quantum wave packets, in tight-binding models fitted to DFT, were run on wide unrelaxed films 4 to 10 nm thick, with a lifetime of 15 fs. Their rise over the bulk's resistivity was the following multiple of this model's for the same finite film: 1.07 to 1.4 for rough Cu(111) and Cu(100), 1.4 to 1.6 for rough Rh(111), 1.6 to 2.4 for rough Mo(100), 0.8 to 0.9 for flat Cu(111), 1.2 to 1.3 for flat Rh(111), and 1.6 to 1.9 for flat Mo(100). On flat Cu(100) they gave a rise of 2 to 4%, where this model gives under 0.5%."], "members": [{"member": "Cu(111)", "note": "It has one in each 89 Å².", "r²SCAN": 10.0, "PBEsol": 9.9, "LAK": 10.0}, {"member": "Al(111)", "note": "It has one in each 111 Å².", "r²SCAN": 1.9, "LAK": 2.3}, {"member": "Al3Hf(112)", "note": "It has one in each 116 Å².", "PBEsol": 16.1, "LAK": 17.0, "PBEsol+SOC": 16.2}, {"member": "Al3Lu(111)", "note": "It has one in each 120 Å².", "r²SCAN": 3.7, "PBEsol": 3.8, "LAK": 4.8}, {"member": "Al3Ti(112)", "note": "It has one in each 110 Å².", "r²SCAN": 15.6, "PBEsol": 14.3}, {"member": "Al3Y(0001)", "note": "It has one in each 137 Å². Even the face's atoms over 4.8 Å from the defect moved by 0.24 Å rms, so its cross-section may include a change of the whole cell's reconstruction, and not be a lone defect's."}, {"member": "AuAl(010)", "note": "It has one in each 160 Å². Its own record has a doubt."}, {"member": "AuAl2(110)", "note": "It has one in each 153 Å². In this cell the flat bare face is reconstructed, with its outermost atoms 0.11 Å rms off the crystal's period. It may differ in another cell or when warm.", "r²SCAN": 17.4, "PBEsol": 16.9, "LAK": 17.5, "PBEsol+SOC": 16.7}, {"member": "B2-RuSi(110)", "note": "It has one in each 96 Å². Its own record has a doubt."}, {"member": "Co(0001)"}, {"member": "CoAl(110)"}, {"member": "CoSi2(111), ending in Si that lies 0.77 Å above the next layer, of Co", "note": "It has one in each 147 Å².", "r²SCAN": 16.9, "LAK": 18.5}, {"member": "Cr3Si(100), ending in Cr and Si"}, {"member": "Cu2Al3(11-20)", "note": "It has one in each 142 Å². Its own record has a doubt."}, {"member": "Cu3Al(100)", "note": "It has one in each 92 Å².", "r²SCAN": 13.0, "PBEsol": 12.8, "LAK": 12.1}, {"member": "CuAl(001), ending in Al that lies 0.22 Å above the next layer, of Al (cut 1)", "note": "It has one in each 146 Å². In this cell the flat bare face is reconstructed, with its outermost atoms 0.42 Å rms off the crystal's period. It may differ in another cell or when warm.", "r²SCAN": 4.5, "PBEsol": 3.4, "LAK": 4.8}, {"member": "CuAl2(110), ending in Al that lies 1.35 Å above the next layer, of Al (cut 1)", "note": "It has one in each 163 Å².", "r²SCAN": 15.9, "PBEsol": 14.6}, {"member": "Ir(111)", "note": "It has one in each 102 Å².", "r²SCAN": 9.7, "PBEsol": 9.4, "LAK": 10.2, "PBEsol+SOC": 9.7}, {"member": "IrAl(110)", "note": "It has one in each 101 Å². Its own record has a doubt.", "PBEsol": 1.5, "PBEsol+SOC": 1.4}, {"member": "L12-Al3Zr(111)", "note": "It has one in each 116 Å². Its own record has a doubt."}, {"member": "Mo(110)", "note": "It has one in each 112 Å².", "r²SCAN": 18.5, "PBEsol": 18.8, "LAK": 18.8}, {"member": "Mo3Si(100), ending in Mo and Si", "note": "It has one in each 95 Å².", "r²SCAN": 20.7, "PBEsol": 21.2, "LAK": 20.9}, {"member": "Ni2Al3(11-20)", "note": "It has one in each 135 Å².", "r²SCAN": 22.8, "PBEsol": 20.4, "LAK": 23.1}, {"member": "NiAl(110)", "note": "It has one in each 93 Å².", "r²SCAN": 5.1, "PBEsol": 5.1, "LAK": 5.2}, {"member": "NiSi(010)", "note": "It has one in each 114 Å².", "r²SCAN": 19.8, "PBEsol": 18.9, "LAK": 19.0}, {"member": "NiSi2(111), ending in Si that lies 0.78 Å above the next layer, of Ni", "note": "It has one in each 151 Å².", "r²SCAN": 5.3, "PBEsol": 4.3, "LAK": 5.1}, {"member": "OsAl(110)", "note": "It has one in each 102 Å². In this cell the flat bare face is reconstructed, with its outermost atoms 0.16 Å rms off the crystal's period. It may differ in another cell or when warm.", "r²SCAN": 18.0, "PBEsol": 19.7, "LAK": 19.7, "PBEsol+SOC": 23.6}, {"member": "Pd2Si(0001), ending in Pd and Si that lies 1.75 Å above the next layer, of Pd and Si (cut 1)", "note": "It has one in each 145 Å².", "r²SCAN": 19.2, "PBEsol": 17.6, "LAK": 19.1}, {"member": "PdSi(010)", "note": "It has one in each 137 Å².", "r²SCAN": 24.1, "PBEsol": 23.5, "LAK": 23.0}, {"member": "Pt2Al3(01-12)", "note": "It has one in each 151 Å².", "r²SCAN": 4.2, "PBEsol": 3.1, "LAK": 4.3, "PBEsol+SOC": 4.5}, {"member": "Pt2Si(112)", "note": "It has one in each 137 Å².", "LAK": -0.5, "PBEsol+SOC": 0.9}, {"member": "PtAl2(110)", "note": "It has one in each 148 Å².", "r²SCAN": 14.0, "PBEsol": 13.6, "PBEsol+SOC": 13.5}, {"member": "PtSi(010)", "note": "It has one in each 134 Å².", "r²SCAN": 31.8, "PBEsol": 30.6, "LAK": 30.1, "PBEsol+SOC": 33.8}, {"member": "Rh(111)", "note": "It has one in each 100 Å².", "r²SCAN": 12.3, "PBEsol": 12.1, "LAK": 12.3}, {"member": "Rh2Si(010)", "note": "It has one in each 80 Å². Its own record has a doubt."}, {"member": "RhAl(110)", "note": "It has one in each 100 Å². Its own record has a doubt."}, {"member": "RhSi(010)", "note": "It has one in each 141 Å².", "PBEsol": 2.5, "LAK": -1.4}, {"member": "Ru(0001)", "note": "It has one in each 101 Å².", "r²SCAN": 11.7, "PBEsol": 11.8}, {"member": "Ru2Al3(110)", "note": "It has one in each 155 Å².", "r²SCAN": 20.4, "PBEsol": 21.3, "LAK": 22.7}, {"member": "RuAl(110)", "note": "It has one in each 101 Å².", "r²SCAN": 13.9, "PBEsol": 12.4}, {"member": "ScAl(110)", "note": "It has one in each 129 Å². In this cell the flat bare face is reconstructed, with its outermost atoms 0.30 Å rms off the crystal's period. It may differ in another cell or when warm.", "r²SCAN": 17.0, "PBEsol": 14.5, "LAK": 18.9}, {"member": "TiAl(111)", "note": "It has one in each 111 Å².", "r²SCAN": 2.4, "PBEsol": 3.1, "LAK": 2.6}, {"member": "TiSi2(001)", "note": "It has one in each 157 Å². In this cell the flat bare face is reconstructed, with its outermost atoms 0.16 Å rms off the crystal's period. It may differ in another cell or when warm.", "r²SCAN": 31.9, "PBEsol": 30.9, "LAK": 33.4}, {"member": "V3Si(100), ending in Si and V"}, {"member": "VSi2(0001)"}, {"member": "W(110)", "note": "It has one in each 114 Å².", "r²SCAN": 24.9, "PBEsol": 22.1, "LAK": 26.3, "PBEsol+SOC": 23.6}]}, {"quantity": "the rise in resistivity times thickness for one defect on each nm², in µΩ cm nm", "methods_and_checks": ["Plane-wave PAW DFT in the DFT code gave the probabilities with which the face reflects each Bloch state at the Fermi level of a half-infinite crystal into each other one. Boltzmann's equation then gave what that costs a current along the face, with the crystal's own band velocities and one mean free path for all states. Nothing is fitted. Structures were relaxed in r²SCAN (with rVV10 under a sheet), in cells about 1 nm wide, but for steps and ordered layers. A learned potential first relaxed any defects and roughness, and annealed or melted any cover that was laid at random, which may have ordered. All methods share those structures. Faces and their endings were chosen by their geometry, and not by their energies. drift_lost is 0 for a face that keeps every electron's velocity along it, and 1 for a diffuse one, and it passes 1 where electrons are turned back. One minus it is the specularity that gives a thick film the same resistivity under Fuchs' boundary condition on this crystal's own Fermi surface. That isn't the one that the free-electron formula would fit, nor the share that keeps its wavevector. The added resistivity times the thickness is for one such face on a film that is much thicker than the mean free path, and doesn't depend on that path. Both are means over the current's directions in the face, unless one is named. A point defect's cross-section is the rise in drift_lost over the flat bare face's, times the area for each defect. The atoms are frozen. Left out are roughness on scales beyond the cell, any conduction by surface states or by a covering layer itself, collisions while an electron lingers at the face, and a thin film's own quantised bands. This method missed its lab check. The main method differed from 14 measured rises in resistivity of thin single-crystal films, of 6 elemental metals, by a factor of 1.8 on average (all too low), with a guessed roughness or cover and the other face diffuse. In the one magnet it was over fourfold too low. It differed from 12 measured effects of covering or roughening a face by a factor of 2.0 on average, and on differences between one metal's covers did hardly better than predicting none. Nearly all of those measurements are from one laboratory. No compound has a firm check. Earlier calculations of scattering at faces missed too. For adsorbates in eight small cells, a cutoff of 570 eV, a thicker slab and a denser self-consistent mesh each moved drift_lost by at most 1.5%, four times the summed k-points by at most 3% (but one bare face's by 7%), and a deeper and finer relaxation by at most 6%. Cells 1.5 times as wide moved it by at most 3% for four rough faces and by +13% for an oxidised one, and raised four lone adsorbates' cross-sections by 0 to 23%. A smearing of 0.2 eV can itself change a face's reflections. Quantum wave packets, in tight-binding models fitted to DFT, were run on wide unrelaxed films 4 to 10 nm thick, with a lifetime of 15 fs. Their rise over the bulk's resistivity was the following multiple of this model's for the same finite film: 1.07 to 1.4 for rough Cu(111) and Cu(100), 1.4 to 1.6 for rough Rh(111), 1.6 to 2.4 for rough Mo(100), 0.8 to 0.9 for flat Cu(111), 1.2 to 1.3 for flat Rh(111), and 1.6 to 1.9 for flat Mo(100). On flat Cu(100) they gave a rise of 2 to 4%, where this model gives under 0.5%."], "members": [{"member": "Cu(111)", "note": "It has one in each 89 Å².", "r²SCAN": 1.17, "PBEsol": 1.14, "LAK": 1.17}, {"member": "Al(111)", "note": "It has one in each 111 Å².", "r²SCAN": 0.18, "PBEsol": 0.12, "LAK": 0.22}, {"member": "Al3Hf(112)", "note": "It has one in each 116 Å².", "r²SCAN": 4.57, "PBEsol": 4.25, "LAK": 4.49, "PBEsol+SOC": 4.32}, {"member": "Al3Lu(111)", "note": "It has one in each 120 Å².", "r²SCAN": 0.81, "LAK": 1.06}, {"member": "Al3Ti(112)", "note": "It has one in each 110 Å².", "r²SCAN": 3.93, "PBEsol": 3.62, "LAK": 3.9}, {"member": "Al3Y(0001)", "note": "It has one in each 137 Å². Even the face's atoms over 4.8 Å from the defect moved by 0.24 Å rms, so its cross-section may include a change of the whole cell's reconstruction, and not be a lone defect's."}, {"member": "AuAl(010)", "note": "It has one in each 160 Å². Its own record has a doubt."}, {"member": "AuAl2(110)", "note": "It has one in each 153 Å². In this cell the flat bare face is reconstructed, with its outermost atoms 0.11 Å rms off the crystal's period. It may differ in another cell or when warm.", "r²SCAN": 3.09, "PBEsol": 2.97, "LAK": 3.11, "PBEsol+SOC": 3.34}, {"member": "B2-RuSi(110)", "note": "It has one in each 96 Å². Its own record has a doubt."}, {"member": "Co(0001)"}, {"member": "CoAl(110)"}, {"member": "CoSi2(111), ending in Si that lies 0.77 Å above the next layer, of Co", "note": "It has one in each 147 Å².", "r²SCAN": 3.18, "PBEsol": 2.76, "LAK": 3.53}, {"member": "Cr3Si(100), ending in Cr and Si"}, {"member": "Cu2Al3(11-20)", "note": "It has one in each 142 Å². Its own record has a doubt."}, {"member": "Cu3Al(100)", "note": "It has one in each 92 Å².", "r²SCAN": 2.18, "PBEsol": 2.07, "LAK": 2.15}, {"member": "CuAl(001), ending in Al that lies 0.22 Å above the next layer, of Al (cut 1)", "note": "It has one in each 146 Å². In this cell the flat bare face is reconstructed, with its outermost atoms 0.42 Å rms off the crystal's period. It may differ in another cell or when warm.", "r²SCAN": 1.07, "LAK": 1.13}, {"member": "CuAl2(110), ending in Al that lies 1.35 Å above the next layer, of Al (cut 1)", "note": "It has one in each 163 Å².", "r²SCAN": 2.08, "PBEsol": 1.83, "LAK": 2.07}, {"member": "Ir(111)", "note": "It has one in each 102 Å².", "r²SCAN": 0.57, "PBEsol": 0.55, "LAK": 0.61, "PBEsol+SOC": 0.61}, {"member": "IrAl(110)", "note": "It has one in each 101 Å². Its own record has a doubt.", "r²SCAN": 0.53, "PBEsol": 0.59, "LAK": 0.58, "PBEsol+SOC": 0.61}, {"member": "L12-Al3Zr(111)", "note": "It has one in each 116 Å². Its own record has a doubt."}, {"member": "Mo(110)", "note": "It has one in each 112 Å².", "r²SCAN": 1.95, "PBEsol": 1.93}, {"member": "Mo3Si(100), ending in Mo and Si", "note": "It has one in each 95 Å².", "r²SCAN": 4.13, "PBEsol": 4.21, "LAK": 4.21}, {"member": "Ni2Al3(11-20)", "note": "It has one in each 135 Å².", "r²SCAN": 6.94, "PBEsol": 5.67}, {"member": "NiAl(110)", "note": "It has one in each 93 Å².", "r²SCAN": 0.7, "PBEsol": 0.7, "LAK": 0.73}, {"member": "NiSi(010)", "note": "It has one in each 114 Å².", "r²SCAN": 4.28, "PBEsol": 4.11, "LAK": 4.14}, {"member": "NiSi2(111), ending in Si that lies 0.78 Å above the next layer, of Ni", "note": "It has one in each 151 Å².", "r²SCAN": 1.61, "PBEsol": 1.22, "LAK": 1.59}, {"member": "OsAl(110)", "note": "It has one in each 102 Å². In this cell the flat bare face is reconstructed, with its outermost atoms 0.16 Å rms off the crystal's period. It may differ in another cell or when warm.", "r²SCAN": 1.97, "PBEsol": 2.14, "LAK": 2.19, "PBEsol+SOC": 2.74}, {"member": "Pd2Si(0001), ending in Pd and Si that lies 1.75 Å above the next layer, of Pd and Si (cut 1)", "note": "It has one in each 145 Å².", "r²SCAN": 9.57, "PBEsol": 9.09, "LAK": 9.19}, {"member": "PdSi(010)", "note": "It has one in each 137 Å².", "r²SCAN": 5.53, "PBEsol": 5.5, "LAK": 5.2}, {"member": "Pt2Al3(01-12)", "note": "It has one in each 151 Å².", "PBEsol": 0.9, "LAK": 1.24, "PBEsol+SOC": 1.35}, {"member": "Pt2Si(112)", "note": "It has one in each 137 Å².", "r²SCAN": -0.24, "PBEsol": -0.25, "PBEsol+SOC": 0.28}, {"member": "PtAl2(110)", "note": "It has one in each 148 Å².", "r²SCAN": 2.04, "PBEsol": 1.98, "LAK": 2.06, "PBEsol+SOC": 2.08}, {"member": "PtSi(010)", "note": "It has one in each 134 Å².", "r²SCAN": 9.25, "PBEsol": 9.15, "LAK": 8.62, "PBEsol+SOC": 9.38}, {"member": "Rh(111)", "note": "It has one in each 100 Å².", "r²SCAN": 0.64, "PBEsol": 0.63, "LAK": 0.64}, {"member": "Rh2Si(010)", "note": "It has one in each 80 Å². Its own record has a doubt."}, {"member": "RhAl(110)", "note": "It has one in each 100 Å². Its own record has a doubt."}, {"member": "RhSi(010)", "note": "It has one in each 141 Å².", "r²SCAN": -2.32, "PBEsol": 4.86, "LAK": -2.84}, {"member": "Ru(0001)", "note": "It has one in each 101 Å².", "r²SCAN": 0.84, "PBEsol": 0.84, "LAK": 0.86}, {"member": "Ru2Al3(110)", "note": "It has one in each 155 Å².", "r²SCAN": 10.38, "PBEsol": 10.53, "LAK": 11.62}, {"member": "RuAl(110)", "note": "It has one in each 101 Å².", "PBEsol": 1.35, "LAK": 1.66}, {"member": "ScAl(110)", "note": "It has one in each 129 Å². In this cell the flat bare face is reconstructed, with its outermost atoms 0.30 Å rms off the crystal's period. It may differ in another cell or when warm.", "r²SCAN": 6.42, "PBEsol": 5.51, "LAK": 7.28}, {"member": "TiAl(111)", "note": "It has one in each 111 Å².", "r²SCAN": 0.43, "PBEsol": 0.54, "LAK": 0.47}, {"member": "TiSi2(001)", "note": "It has one in each 157 Å². In this cell the flat bare face is reconstructed, with its outermost atoms 0.16 Å rms off the crystal's period. It may differ in another cell or when warm.", "r²SCAN": 5.25, "PBEsol": 5.1, "LAK": 5.47}, {"member": "V3Si(100), ending in Si and V"}, {"member": "VSi2(0001)"}, {"member": "W(110)", "note": "It has one in each 114 Å².", "r²SCAN": 3.62, "PBEsol": 2.97, "LAK": 4.29, "PBEsol+SOC": 3.72}]}]}